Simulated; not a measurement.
{"formula": "CsLiO", "space_group": "Cmce", "property": "electric field gradients and quadrupole couplings", "method": {"name": "r²SCAN+rVV10", "program": "dft", "known_error": "In our tests on 74 crystals, 83 quadrupole couplings of various elements lay typically 10% from the measured ones, and within 25% four times in five, though small ones can be far off."}, "notes": ["The gradients are for atoms at rest. Vzz is the tensor's principal value of largest size. A coupling is the size of eQVzz/h, for the isotope's tabulated quadrupole moment Q (Stone, IAEA, INDC(NDS)-0833, 2021).", "The remaining notes are on the crystal's structure and ground state.", "The gap in r²SCAN+rVV10 is typically 20 to 30% too narrow, by our tests."], "caution": "The crystal's structure or ground state is in some doubt; see the notes after the results.", "structure": {"cell": {"a": 11.084, "b": 6.464, "c": 6.476}, "sites": [["Cs", "8d", 0.16, 0, 0], ["Li", "8f", 0, 0.1211, 0.3785], ["O", "8f", 0, 0.1709, 0.6699]], "relaxed_in": "r²SCAN+rVV10", "starting_structure": "a calculated one from the Alexandria database"}, "values": {"sites": {"Cs": {"Vzz_1e21_V_per_m2": -1.6, "asymmetry": 0.72, "isotope": "133Cs", "quadrupole_coupling_size_MHz": 0.133, "highest_NQR_line_MHz": 0.027}, "Li": {"Vzz_1e21_V_per_m2": 0.56, "asymmetry": 0.2, "Vzz_axis": "along a", "isotope": "7Li", "quadrupole_coupling_size_MHz": 0.538, "highest_NQR_line_MHz": 0.271}, "O": {"Vzz_1e21_V_per_m2": 3.01, "asymmetry": 0.07, "isotope": "17O", "quadrupole_coupling_size_MHz": 1.87, "highest_NQR_line_MHz": 0.559}}}, "ground_state": {"method": "r²SCAN+rVV10", "program": "dft", "energy_above_hull_meV_per_atom": 25, "magnetic_order": "none"}, "notes_on_the_results": {"notes": ["The remaining notes are on the crystal's structure and ground state.", "Learned potentials relaxed some other structures of this formula and put them higher, and DFT didn't calculate them, so one may still be lower."]}, "run_times": {"this_property": ["r²SCAN+rVV10 single point with electric field gradients (12 atoms, 180 k-points): 28 s on 4 vCPUs (Intel Xeon)."]}}